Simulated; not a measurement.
{"material": "amorphous In₂O₃ on Si", "family": "amorphous insulators on silicon, germanium and other cubic channels", "design": {"channel": "Si", "host": "In", "guest": null, "share": 0.2, "nitrogen": 0}, "what": "one periodic stack of amorphous In₂O₃ and Si(001), with two interfaces", "formula": "In52O94Si88", "method": "A stack is periodic, with two abrupt interfaces on Si(001), and has no native oxide, interlayer, hydrogen or fixed charge. The insulator has just enough extra anions to take the electrons of the faces' cut bonds. The insulator was melted and quenched between the faces by the learned potential PET-MAD, with every mass set to 25 u, under restraints that keep the channel whole, its back bonds free of anions, the anions apart and the film unpolarised. Then r²SCAN relaxed it for up to about eight steps at one k-point, with the channel's inner planes held, and lined up the two sides by the potentials at their atoms. The insulator's edges are medians over 6 cells of the glass alone, which PET-MAD quenched and r²SCAN relaxed. They are from PBE0 with 1/ε∞ of exact exchange, in one snapshot of PET-MAD's zero-point and 300 K vibrations. The channel's edges are HSE06's at r²SCAN's lattice, with the valence edge raised as spin–orbit coupling raises r²SCAN's. The code is our DFT code, but for the channel's lattice and spin–orbit shift and the glass's ε∞, which are VASP's.", "check_against_measurements": {"summary": "This method failed its check, against internal photoemission from one group on 12 channels and photoemission from seven groups on silicon. Between channels, a change in the insulator's conduction edge over the channel's valence edge was 0.68 eV off (root mean square), where 0.5 was allowed and predicting no change gives 0.70. A change of insulator was 0.69 eV off for electrons, against 0.64, and 0.87 for holes, against 0.92. Without silica, both were about twice as far off as predicting no change. Against internal photoemission, the conduction edges of insulators other than silica lay 0.5 eV too low on silicon, on average, and 0.5 eV too high on germanium. Barriers for holes were 0.7 eV too high on average, and Al₂O₃'s and HfO₂'s on silicon 0.9 to 2.3 eV too high. Nine of the alloy channels weren't compared, SiGe among them. The channel's gap, which the barrier for electrons subtracts, is unchecked, as are the density, the permittivity and the bonds.", "properties": {}}, "caveats": ["The potential feels no long-range field, and it sets where the ions near the interface end up, and so the interface's dipole. Melting eight pairs again in r²SCAN moved their mean barriers by up to 0.7 eV, and the standard errors leave that out.", "A stack has a gap if r²SCAN gives it over 0.3 eV at its one k-point. The others are averaged in, and the mean is unsound if they are the majority.", "By our own rule, a cell is partly crystallised if its cations' strongest Bragg peak is over half a perfect crystal's. Glassy ones have 0.15 to 0.4 of it, and some lie between.", "The hybrid's gaps of these glasses can miss those of real films by about 2 eV either way. Silica's is 9.9 eV against a measured 8.9 (Afanas'ev and Stesmans, 2000)."], "this_stack": {"electron_barrier_ev": null, "hole_barrier_ev": null, "r2scan_gap_at_one_k_point_ev": 0.015}, "mean_of_all_stacks": {"electron_barrier_ev": null, "hole_barrier_ev": null, "percent_with_a_gap": 20.0}, "partly_crystallised": false, "strongest_bragg_peak_of_the_cations": 0.346, "mean_atom_of_the_channel_faces": {"bonds_to_insulator_anions": 2.188, "bonds_to_insulator_cations": 0.0, "bonds_along_the_face": 0.0, "share_with_under_four_bonds": 0.0}, "largest_force_left_ev_angstrom": 0.13, "quench_ps": 14.1, "structure_from_learned_potential": {"lattice_angstrom": [[10.88, 0.0, 0.0], [0.0, 10.88, 0.0], [0.0, 0.0, 32.386]], "sites_fractional": [["Si", 0.978, 0.9823, 0.4259], ["Si", 0.2646, 0.2887, 0.4191], ["Si", 0.9664, 0.4914, 0.4231], ["Si", 0.2856, 0.7671, 0.4217], ["Si", 0.4192, 0.9998, 0.4533], ["Si", 0.7706, 0.2735, 0.4208], ["Si", 0.4824, 0.4845, 0.4233], ["Si", 0.7673, 0.7758, 0.4214], ["Si", 0.1213, 0.3927, 0.3787], ["Si", 0.3752, 0.1229, 0.3875], ["Si", 0.1292, 0.8762, 0.3839], ["Si", 0.3815, 0.6249, 0.3778], ["Si", 0.6252, 0.3777, 0.38], ["Si", 0.8798, 0.1277, 0.3806], ["Si", 0.6317, 0.8738, 0.3765], ["Si", 0.8675, 0.6304, 0.3781], ["Si", 0.0035, 0.2531, 0.3375], ["Si", 0.2517, 0.0026, 0.34], ["Si", 0.004, 0.7526, 0.3383], ["Si", 0.2512, 0.5065, 0.3356], ["Si", 0.4999, 0.2453, 0.3398], ["Si", 0.753, 0.0047, 0.337], ["Si", 0.5034, 0.7514, 0.336], ["Si", 0.7466, 0.5012, 0.3362], ["Si", 0.125, 0.125, 0.2939], ["Si", 0.375, 0.375, 0.2939], ["Si", 0.125, 0.625, 0.2939], ["Si", 0.375, 0.875, 0.2939], ["Si", 0.625, 0.125, 0.2939], ["Si", 0.875, 0.375, 0.2939], ["Si", 0.625, 0.625, 0.2939], ["Si", 0.875, 0.875, 0.2939], ["Si", 0.0, 0.0, 0.252], ["Si", 0.25, 0.25, 0.252], ["Si", 0.0, 0.5, 0.252], ["Si", 0.25, 0.75, 0.252], ["Si", 0.5, 0.0, 0.252], ["Si", 0.75, 0.25, 0.252], ["Si", 0.5, 0.5, 0.252], ["Si", 0.75, 0.75, 0.252], ["Si", 0.125, 0.375, 0.21], ["Si", 0.375, 0.125, 0.21], ["Si", 0.125, 0.875, 0.21], ["Si", 0.375, 0.625, 0.21], ["Si", 0.625, 0.375, 0.21], ["Si", 0.875, 0.125, 0.21], ["Si", 0.625, 0.875, 0.21], ["Si", 0.875, 0.625, 0.21], ["Si", 0.0, 0.25, 0.168], ["Si", 0.25, 0.0, 0.168], ["Si", 0.0, 0.75, 0.168], ["Si", 0.25, 0.5, 0.168], ["Si", 0.5, 0.25, 0.168], ["Si", 0.75, 0.0, 0.168], ["Si", 0.5, 0.75, 0.168], ["Si", 0.75, 0.5, 0.168], ["Si", 0.125, 0.125, 0.126], ["Si", 0.375, 0.375, 0.126], ["Si", 0.125, 0.625, 0.126], ["Si", 0.375, 0.875, 0.126], ["Si", 0.625, 0.125, 0.126], ["Si", 0.875, 0.375, 0.126], ["Si", 0.625, 0.625, 0.126], ["Si", 0.875, 0.875, 0.126], ["Si", 0.0012, 0.9991, 0.0833], ["Si", 0.2507, 0.2481, 0.0822], ["Si", 0.0037, 0.4994, 0.0831], ["Si", 0.2511, 0.7503, 0.0818], ["Si", 0.498, 0.9975, 0.082], ["Si", 0.7505, 0.2481, 0.0832], ["Si", 0.4992, 0.4995, 0.083], ["Si", 0.7531, 0.7491, 0.083], ["Si", 0.129, 0.3756, 0.0391], ["Si", 0.3715, 0.1214, 0.039], ["Si", 0.1254, 0.8779, 0.0407], ["Si", 0.3778, 0.6245, 0.0386], ["Si", 0.6236, 0.3723, 0.0416], ["Si", 0.8763, 0.1205, 0.0404], ["Si", 0.6248, 0.8685, 0.0398], ["Si", 0.8809, 0.6253, 0.0415], ["Si", 0.9704, 0.2782, 0.0008], ["Si", 0.2549, 0.9893, 0.9934], ["Si", 0.0034, 0.7516, 0.997], ["Si", 0.2785, 0.4762, 0.9966], ["Si", 0.5055, 0.2427, 0.9977], ["Si", 0.7221, 0.0218, 0.0004], ["Si", 0.5371, 0.7111, 0.9973], ["Si", 0.7565, 0.4938, 0.0], ["O", 0.3092, 0.0166, 0.4888], ["In", 0.4884, 0.1886, 0.6002], ["In", 0.5124, 0.5574, 0.7387], ["O", 0.3691, 0.6422, 0.78], ["In", 0.1519, 0.131, 0.5], ["O", 0.8801, 0.1022, 0.6776], ["O", 0.4436, 0.1335, 0.6659], ["O", 0.6315, 0.0887, 0.7299], ["O", 0.7473, 0.7284, 0.8833], ["O", 0.1209, 0.7871, 0.6518], ["O", 0.1017, 0.6756, 0.9701], ["O", 0.8545, 0.1873, 0.562], ["O", 0.927, 0.0275, 0.7883], ["In", 0.6308, 0.436, 0.5742], ["In", 0.175, 0.5818, 0.7824], ["O", 0.9919, 0.2366, 0.7465], ["In", 0.4091, 0.8512, 0.9179], ["O", 0.1214, 0.0936, 0.6498], ["In", 0.9912, 0.8478, 0.7653], ["In", 0.1429, 0.6318, 0.9103], ["O", 0.7065, 0.7216, 0.5536], ["O", 0.1654, 0.6634, 0.7246], ["In", 0.2685, 0.0918, 0.6949], ["O", 0.1105, 0.9814, 0.7267], ["O", 0.2104, 0.738, 0.5561], ["O", 0.397, 0.8057, 0.6277], ["O", 0.7833, 0.2575, 0.7983], ["O", 0.7635, 0.9767, 0.5245], ["In", 0.8551, 0.1189, 0.8443], ["O", 0.1793, 0.2587, 0.4582], ["In", 0.5125, 0.9469, 0.649], ["O", 0.1245, 0.2739, 0.5538], ["O", 0.9554, 0.4608, 0.7045], ["O", 0.0115, 0.4987, 0.8889], ["O", 0.9061, 0.3316, 0.6316], ["O", 0.7357, 0.2339, 0.8851], ["O", 0.5101, 0.2422, 0.9446], ["In", 0.6435, 0.5928, 0.9131], ["In", 0.387, 0.3066, 0.776], ["In", 0.2903, 0.7577, 0.6828], ["O", 0.6426, 0.6057, 0.9927], ["In", 0.7259, 0.7658, 0.7209], ["O", 0.9105, 0.6274, 0.6342], ["In", 0.0492, 0.6085, 0.6779], ["O", 0.8426, 0.7558, 0.7994], ["In", 0.3377, 0.7997, 0.8191], ["In", 0.0537, 0.7141, 0.5925], ["O", 0.1239, 0.0102, 0.551], ["O", 0.7934, 0.4565, 0.5407], ["O", 0.3513, 0.8871, 0.9769], ["O", 0.7621, 0.4817, 0.947], ["O", 0.3761, 0.3812, 0.4329], ["In", 0.8706, 0.372, 0.9071], ["In", 0.6285, 0.8512, 0.5094], ["In", 0.7857, 0.1651, 0.6226], ["O", 0.9914, 0.2548, 0.8633], ["O", 0.2041, 0.2822, 0.6964], ["O", 0.26, 0.5038, 0.9455], ["O", 0.6397, 0.3069, 0.6341], ["O", 0.4807, 0.2351, 0.8281], ["O", 0.2381, 0.5579, 0.8536], ["In", 0.1174, 0.1141, 0.7753], ["In", 0.5007, 0.6497, 0.624], ["O", 0.5287, 0.4529, 0.7948], ["O", 0.0086, 0.0248, 0.4739], ["O", 0.6188, 0.1297, 0.996], ["In", 0.1257, 0.3889, 0.8488], ["In", 0.704, 0.1555, 0.5187], ["O", 0.4594, 0.0224, 0.898], ["O", 0.711, 0.2201, 0.4616], ["O", 0.8744, 0.3771, 0.4335], ["O", 0.4582, 0.7912, 0.529], ["In", 0.0002, 0.9417, 0.666], ["O", 0.5759, 0.2655, 0.5494], ["O", 0.4532, 0.3725, 0.7172], ["O", 0.5212, 0.723, 0.9453], ["O", 0.1891, 0.0589, 0.955], ["O", 0.2518, 0.7051, 0.4659], ["O", 0.3605, 0.0458, 0.5858], ["O", 0.6726, 0.5624, 0.6244], ["In", 0.6434, 0.3433, 0.8373], ["In", 0.8853, 0.398, 0.7629], ["In", 0.4289, 0.5559, 0.8392], ["O", 0.7366, 0.9929, 0.9499], ["In", 0.9436, 0.9427, 0.5382], ["O", 0.7222, 0.726, 0.4671], ["O", 0.1772, 0.059, 0.8353], ["In", 0.8481, 0.8725, 0.913], ["O", 0.5119, 0.464, 0.8884], ["In", 0.3072, 0.8997, 0.5462], ["O", 0.7557, 0.3197, 0.7148], ["In", 0.488, 0.9871, 0.7547], ["O", 0.382, 0.3647, 0.9894], ["O", 0.7264, 0.9797, 0.8631], ["O", 0.3216, 0.1304, 0.758], ["O", 0.8745, 0.8751, 0.4329], ["O", 0.2214, 0.3871, 0.7915], ["In", 0.0189, 0.2676, 0.681], ["O", 0.6311, 0.0521, 0.6125], ["O", 0.867, 0.3825, 0.0035], ["O", 0.9802, 0.5602, 0.4686], ["O", 0.9048, 0.8172, 0.7089], ["O", 0.9695, 0.7492, 0.5295], ["In", 0.095, 0.1536, 0.9108], ["O", 0.5257, 0.5458, 0.4664], ["In", 0.3596, 0.107, 0.8515], ["O", 0.2573, 0.8048, 0.8822], ["O", 0.5495, 0.004, 0.4773], ["O", 0.4994, 0.734, 0.8536], ["In", 0.233, 0.4465, 0.5754], ["O", 0.9976, 0.7506, 0.8833], ["In", 0.4126, 0.6146, 0.5117], ["O", 0.9841, 0.2601, 0.9499], ["In", 0.7731, 0.7507, 0.6128], ["O", 0.2655, 0.4995, 0.5161], ["In", 0.947, 0.3623, 0.5661], ["O", 0.4621, 0.5337, 0.5736], ["O", 0.9731, 0.0118, 0.8886], ["In", 0.3154, 0.413, 0.6694], ["O", 0.7604, 0.4832, 0.8607], ["O", 0.4299, 0.9606, 0.8138], ["In", 0.3782, 0.3626, 0.9216], ["In", 0.1235, 0.6297, 0.5061], ["O", 0.4132, 0.5967, 0.6823], ["O", 0.9958, 0.511, 0.801], ["In", 0.6688, 0.8236, 0.8291], ["O", 0.0516, 0.5277, 0.5627], ["O", 0.1408, 0.7877, 0.803], ["In", 0.6225, 0.1057, 0.915], ["O", 0.9229, 0.8809, 0.6051], ["O", 0.3984, 0.8636, 0.4326], ["In", 0.5845, 0.2454, 0.6942], ["In", 0.7853, 0.4659, 0.6673], ["In", 0.8934, 0.6227, 0.8464], ["O", 0.2514, 0.2614, 0.8855], ["O", 0.6047, 0.8296, 0.7656], ["In", 0.1982, 0.1455, 0.5948], ["O", 0.1907, 0.5237, 0.638], ["O", 0.6482, 0.8044, 0.6606], ["O", 0.3276, 0.3083, 0.6113], ["O", 0.9071, 0.8325, 0.9713], ["In", 0.098, 0.8935, 0.8585], ["In", 0.8171, 0.1342, 0.7424], ["O", 0.3833, 0.9192, 0.704], ["O", 0.6951, 0.5772, 0.7197], ["In", 0.8275, 0.6249, 0.5119]]}, "structure_after_r2scan": {"lattice_angstrom": [[10.88, 0.0, 0.0], [0.0, 10.88, 0.0], [0.0, 0.0, 32.386]], "sites_fractional": [["Si", 0.9766, 0.9812, 0.4249], ["Si", 0.2615, 0.2887, 0.4187], ["Si", 0.964, 0.491, 0.4214], ["Si", 0.2844, 0.769, 0.4216], ["Si", 0.4182, 0.0012, 0.453], ["Si", 0.7696, 0.2723, 0.4197], ["Si", 0.4795, 0.4834, 0.4231], ["Si", 0.767, 0.7744, 0.4204], ["Si", 0.1192, 0.393, 0.3776], ["Si", 0.3748, 0.1239, 0.3865], ["Si", 0.1288, 0.8769, 0.3839], ["Si", 0.379, 0.6246, 0.3783], ["Si", 0.6233, 0.3779, 0.3804], ["Si", 0.8798, 0.1273, 0.3804], ["Si", 0.63, 0.8726, 0.3758], ["Si", 0.8666, 0.6306, 0.3761], ["Si", 0.0027, 0.2523, 0.337], ["Si", 0.2517, 0.0022, 0.3398], ["Si", 0.0045, 0.7538, 0.3379], ["Si", 0.2513, 0.5061, 0.3355], ["Si", 0.4999, 0.2465, 0.3394], ["Si", 0.7529, 0.005, 0.337], ["Si", 0.5009, 0.7497, 0.3362], ["Si", 0.7447, 0.4993, 0.336], ["Si", 0.125, 0.125, 0.2939], ["Si", 0.375, 0.375, 0.2939], ["Si", 0.125, 0.625, 0.2939], ["Si", 0.375, 0.875, 0.2939], ["Si", 0.625, 0.125, 0.2939], ["Si", 0.875, 0.375, 0.2939], ["Si", 0.625, 0.625, 0.2939], ["Si", 0.875, 0.875, 0.2939], ["Si", 0.0, 0.0, 0.252], ["Si", 0.25, 0.25, 0.252], ["Si", 0.0, 0.5, 0.252], ["Si", 0.25, 0.75, 0.252], ["Si", 0.5, 0.0, 0.252], ["Si", 0.75, 0.25, 0.252], ["Si", 0.5, 0.5, 0.252], ["Si", 0.75, 0.75, 0.252], ["Si", 0.125, 0.375, 0.21], ["Si", 0.375, 0.125, 0.21], ["Si", 0.125, 0.875, 0.21], ["Si", 0.375, 0.625, 0.21], ["Si", 0.625, 0.375, 0.21], ["Si", 0.875, 0.125, 0.21], ["Si", 0.625, 0.875, 0.21], ["Si", 0.875, 0.625, 0.21], ["Si", 0.0, 0.25, 0.168], ["Si", 0.25, 0.0, 0.168], ["Si", 0.0, 0.75, 0.168], ["Si", 0.25, 0.5, 0.168], ["Si", 0.5, 0.25, 0.168], ["Si", 0.75, 0.0, 0.168], ["Si", 0.5, 0.75, 0.168], ["Si", 0.75, 0.5, 0.168], ["Si", 0.125, 0.125, 0.126], ["Si", 0.375, 0.375, 0.126], ["Si", 0.125, 0.625, 0.126], ["Si", 0.375, 0.875, 0.126], ["Si", 0.625, 0.125, 0.126], ["Si", 0.875, 0.375, 0.126], ["Si", 0.625, 0.625, 0.126], ["Si", 0.875, 0.875, 0.126], ["Si", 0.0015, 0.9981, 0.0834], ["Si", 0.2507, 0.2479, 0.0826], ["Si", 0.0034, 0.4988, 0.0832], ["Si", 0.2509, 0.75, 0.082], ["Si", 0.4985, 0.9965, 0.0822], ["Si", 0.7512, 0.2472, 0.0834], ["Si", 0.4993, 0.4993, 0.0832], ["Si", 0.753, 0.7483, 0.0832], ["Si", 0.1284, 0.3743, 0.0395], ["Si", 0.3722, 0.1219, 0.0399], ["Si", 0.1235, 0.8756, 0.0409], ["Si", 0.3768, 0.6237, 0.0388], ["Si", 0.6234, 0.3716, 0.0423], ["Si", 0.8762, 0.1188, 0.0406], ["Si", 0.6241, 0.8667, 0.04], ["Si", 0.8786, 0.6229, 0.042], ["Si", 0.9697, 0.2767, 0.0014], ["Si", 0.2545, 0.9899, 0.9961], ["Si", 0.0018, 0.7476, 0.9981], ["Si", 0.2786, 0.4734, 0.9977], ["Si", 0.5063, 0.2407, 0.9986], ["Si", 0.7222, 0.0192, 0.001], ["Si", 0.5355, 0.7094, 0.9977], ["Si", 0.7544, 0.491, 0.0], ["O", 0.3068, 0.0157, 0.4875], ["In", 0.4832, 0.1828, 0.5992], ["In", 0.5063, 0.5489, 0.738], ["O", 0.3653, 0.6345, 0.7797], ["In", 0.1487, 0.1279, 0.4991], ["O", 0.8728, 0.0927, 0.6764], ["O", 0.4381, 0.1249, 0.6644], ["O", 0.6242, 0.0832, 0.7301], ["O", 0.7445, 0.7214, 0.8845], ["O", 0.1146, 0.7781, 0.6509], ["O", 0.0997, 0.6703, 0.9711], ["O", 0.8455, 0.1789, 0.5593], ["O", 0.9218, 0.0195, 0.7884], ["In", 0.6248, 0.4293, 0.5711], ["In", 0.1713, 0.576, 0.7825], ["O", 0.9858, 0.2271, 0.7452], ["In", 0.3981, 0.8519, 0.9217], ["O", 0.1167, 0.0813, 0.6486], ["In", 0.9848, 0.8401, 0.7658], ["In", 0.1392, 0.6243, 0.9112], ["O", 0.7009, 0.7126, 0.5519], ["O", 0.1615, 0.6509, 0.7234], ["In", 0.2633, 0.0832, 0.6942], ["O", 0.1055, 0.9733, 0.7262], ["O", 0.2058, 0.7317, 0.5555], ["O", 0.3905, 0.7974, 0.6259], ["O", 0.7804, 0.2499, 0.7982], ["O", 0.7596, 0.9676, 0.5224], ["In", 0.853, 0.1114, 0.8448], ["O", 0.1724, 0.255, 0.4563], ["In", 0.5058, 0.9388, 0.6473], ["O", 0.1188, 0.2672, 0.5527], ["O", 0.9478, 0.452, 0.703], ["O", 0.0084, 0.4911, 0.8894], ["O", 0.8995, 0.3216, 0.6297], ["O", 0.733, 0.2264, 0.8855], ["O", 0.508, 0.2381, 0.9455], ["In", 0.6369, 0.5885, 0.9138], ["In", 0.3839, 0.298, 0.7761], ["In", 0.2842, 0.7502, 0.682], ["O", 0.643, 0.6057, 0.9916], ["In", 0.7188, 0.759, 0.7195], ["O", 0.9049, 0.6201, 0.6328], ["In", 0.0436, 0.5985, 0.6768], ["O", 0.8392, 0.7459, 0.8002], ["In", 0.3371, 0.7912, 0.8201], ["In", 0.0477, 0.7067, 0.5915], ["O", 0.1202, 0.0039, 0.5496], ["O", 0.7887, 0.4504, 0.5383], ["O", 0.3535, 0.8868, 0.9812], ["O", 0.7569, 0.475, 0.947], ["O", 0.3734, 0.3794, 0.4328], ["In", 0.867, 0.3651, 0.9077], ["In", 0.624, 0.8431, 0.5083], ["In", 0.7792, 0.1538, 0.6203], ["O", 0.9878, 0.2475, 0.8645], ["O", 0.1959, 0.2729, 0.6941], ["O", 0.2578, 0.4987, 0.9466], ["O", 0.6336, 0.2951, 0.633], ["O", 0.4785, 0.2263, 0.8281], ["O", 0.235, 0.55, 0.8541], ["In", 0.1128, 0.1067, 0.775], ["In", 0.4954, 0.6406, 0.6238], ["O", 0.5266, 0.4441, 0.7943], ["O", 0.0058, 0.0229, 0.4727], ["O", 0.6206, 0.1289, 0.9963], ["In", 0.1217, 0.3813, 0.8487], ["In", 0.6905, 0.1433, 0.516], ["O", 0.4563, 0.0176, 0.8992], ["O", 0.7113, 0.2191, 0.4606], ["O", 0.8736, 0.3766, 0.4317], ["O", 0.4522, 0.7878, 0.5267], ["In", 0.994, 0.9323, 0.6659], ["O", 0.5685, 0.2584, 0.5475], ["O", 0.4452, 0.3645, 0.7166], ["O", 0.5142, 0.7211, 0.9459], ["O", 0.1902, 0.0554, 0.9564], ["O", 0.2489, 0.7077, 0.4657], ["O", 0.3553, 0.0407, 0.5841], ["O", 0.6664, 0.5511, 0.6225], ["In", 0.641, 0.3356, 0.8374], ["In", 0.8829, 0.3902, 0.7623], ["In", 0.4257, 0.546, 0.8388], ["O", 0.7358, 0.9885, 0.9505], ["In", 0.9385, 0.9395, 0.5377], ["O", 0.7201, 0.722, 0.4652], ["O", 0.1745, 0.0516, 0.8346], ["In", 0.8462, 0.8659, 0.9136], ["O", 0.5083, 0.4569, 0.8887], ["In", 0.3021, 0.8937, 0.5456], ["O", 0.7487, 0.3122, 0.7141], ["In", 0.4817, 0.979, 0.7547], ["O", 0.3831, 0.363, 0.9905], ["O", 0.7245, 0.9721, 0.8632], ["O", 0.3189, 0.1226, 0.7567], ["O", 0.874, 0.873, 0.4316], ["O", 0.2176, 0.3793, 0.791], ["In", 0.0106, 0.2565, 0.6797], ["O", 0.6239, 0.0415, 0.6093], ["O", 0.8687, 0.3839, 0.0031], ["O", 0.9785, 0.5599, 0.4664], ["O", 0.8998, 0.8082, 0.7089], ["O", 0.9653, 0.7456, 0.528], ["In", 0.0928, 0.1468, 0.912], ["O", 0.5237, 0.543, 0.4664], ["In", 0.3563, 0.1003, 0.8523], ["O", 0.2558, 0.7988, 0.883], ["O", 0.5485, 0.0054, 0.4777], ["O", 0.5005, 0.7221, 0.8519], ["In", 0.2263, 0.4395, 0.5737], ["O", 0.9954, 0.7433, 0.8836], ["In", 0.4073, 0.6093, 0.5114], ["O", 0.9828, 0.2554, 0.9507], ["In", 0.767, 0.7422, 0.6114], ["O", 0.2591, 0.495, 0.5144], ["In", 0.9394, 0.3537, 0.5644], ["O", 0.4556, 0.5281, 0.5721], ["O", 0.9717, 0.0046, 0.8893], ["In", 0.3081, 0.4049, 0.6685], ["O", 0.7571, 0.4752, 0.861], ["O", 0.4255, 0.9539, 0.8142], ["In", 0.3747, 0.3569, 0.9226], ["In", 0.1195, 0.6274, 0.505], ["O", 0.4061, 0.5884, 0.6811], ["O", 0.9921, 0.5027, 0.801], ["In", 0.6668, 0.8158, 0.8293], ["O", 0.0445, 0.5212, 0.5607], ["O", 0.1376, 0.7796, 0.8026], ["In", 0.6195, 0.1005, 0.9161], ["O", 0.917, 0.8742, 0.6041], ["O", 0.3986, 0.8656, 0.4312], ["In", 0.5773, 0.2379, 0.6938], ["In", 0.778, 0.4559, 0.6662], ["In", 0.8901, 0.6142, 0.8474], ["O", 0.248, 0.2557, 0.8862], ["O", 0.6035, 0.8255, 0.7654], ["In", 0.1921, 0.1385, 0.5942], ["O", 0.1828, 0.5141, 0.6361], ["O", 0.6415, 0.7964, 0.6588], ["O", 0.3218, 0.3018, 0.6099], ["O", 0.9053, 0.8284, 0.9721], ["In", 0.096, 0.8859, 0.8585], ["In", 0.81, 0.1263, 0.7425], ["O", 0.3794, 0.9102, 0.703], ["O", 0.6873, 0.5705, 0.7174], ["In", 0.8244, 0.6193, 0.5106]]}, "definitions": "The barrier for holes is the channel's valence edge less the insulator's, and that for electrons is the insulator's conduction edge less the channel's. By our own rule, the glass's valence edge passes over one filled level for every 20 anions, which in oxides usually puts it 0.2 to 0.7 eV under the highest, and with nitrogen can put it further. Its conduction edge passes over up to as many empty levels that are spread over fewer than ten atoms.", "notes_on_the_results": {"why_null": "Most of this design's stacks have no gap, so charge can cross their interfaces and pin the line-up. The mean barriers are left null, as are those of each stack with no gap."}, "run_times": ["r²SCAN and HSE06 on the channel's crystal in our DFT code (8 atoms): 26 s on 16 vCPUs (Intel Xeon).", "melt, quench and vibrations of the glass with PET-MAD, 6 runs (115 atoms): 1,498 to 3,510 s each on 4 vCPUs (AMD EPYC, Intel Xeon).", "r²SCAN relaxation of the glass in our DFT code, 6 runs (115 atoms): 99 to 531 s each on 16 vCPUs (AMD EPYC, Intel Xeon).", "levels of the glass in our DFT code, once with HSE06 and twice with dielectric-dependent PBE0, 6 runs (115 atoms): 359 to 813 s each on 16 vCPUs (AMD EPYC, Intel Xeon).", "melt and quench of the insulator on the channel with PET-MAD, 10 runs (234 atoms): 618 to 1,409 s each on 16 vCPUs (AMD EPYC, Intel Xeon).", "r²SCAN relaxation of the stack in our DFT code, 10 runs (234 atoms): 127 to 405 s each on 16 vCPUs (AMD EPYC, Intel Xeon)."]}